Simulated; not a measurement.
{"formula": "Mo5NiRh6", "space_group": "Immm", "property": "orbital make-up of the electronic states", "method": {"name": "r²SCAN, with Löwdin's projections of the states", "program": "our DFT code", "known_error": "In our tests on 61 crystals, our DFT code and VASP agreed within 0.05 eV on a centre and 1 point on a share nine times in ten, but another choice of orbitals often changes a share by 10 to 60% of itself, and typically moves a centre by 0.1 eV, or by 0.3 for an early metal's d and 0.7 for a metal's p."}, "notes": ["Our DFT code projects the states on free atoms' orbitals, made orthogonal by Löwdin's method, and our own script averages over energy, so counts and shares are approximate.", "A shell's centre is the mean energy of the middle 80% of its filled states, over all its element's atoms, and its marks are the means around their 10% and 90% points. Its count includes its share of the bonds, so a formally empty shell has one too.", "Energies are from the Fermi level, and states are counted down to −12 eV, or −17 for Mo 4d. A shell may have gaps between its marks, so its centre is a mean and needn't be a level. Weight in a distant band can pull a mark far out, and the centre too.", "Densities of states are of both spins, and are converged to about 5%, except beside narrow peaks and in dips. Those at the Fermi level are averaged over about 0.1 eV, so beside a steep edge they take in its tail.", "The rest of the states lies in shells that aren't named, such as most elements' outer s, or in no orbital, as between the atoms. Most metals' empty p shells aren't projected on, so their neighbours' counts and shares take in part of that weight."], "values": {"filled_shells": {"Mo 4d": {"electrons_per_atom": 5.1, "centre_eV": -2.98, "lower_mark_eV": -5.4, "upper_mark_eV": -0.7}, "Ni 3d": {"electrons_per_atom": 8.8, "centre_eV": -1.89, "lower_mark_eV": -3.8, "upper_mark_eV": -0.6}, "Rh 4d": {"electrons_per_atom": 8.2, "centre_eV": -3.28, "lower_mark_eV": -5.3, "upper_mark_eV": -1.1}}, "states_at_the_fermi_level_per_eV_per_atom": 0.64, "mean_states_per_eV_per_atom_in_ranges_from_the_fermi_level": {"−1.5 to 0 eV": 1.05, "−0.3 to 0 eV": 0.62, "0 to 0.3 eV": 0.77, "0 to 1.5 eV": 0.93}, "shares_at_the_fermi_level_percent": {"Mo 4d": 46, "Rh 4d": 34, "Ni 3d": 11, "the rest": 9}, "states_at_the_fermi_level_per_eV_per_atom_of_its_element": {"Mo 4d": 0.71, "Ni 3d": 0.84, "Rh 4d": 0.44}}, "structure": {"cell": {"a": 3.841, "b": 7.681, "c": 11.491}, "sites": [["Mo", "2a", 0, 0, 0], ["Mo", "4i", 0, 0, 0.3338], ["Mo", "4j", 0.5, 0, 0.1651], ["Ni", "2d", 0.5, 0, 0.5], ["Rh", "4h", 0, 0.2437, 0.5], ["Rh", "8l", 0, 0.2528, 0.1664]], "relaxed_in": "r²SCAN", "starting_structure": "a calculated one from the Alexandria database"}, "ground_state": {"method": "r²SCAN", "program": "our DFT code", "energy_above_hull_meV_per_atom": 53, "magnetic_order": "none"}, "notes_on_the_results": {"notes": ["Within 1.5 eV of the Fermi level the density of states, per eV and atom and averaged over about 0.1 eV, is highest (1.49) at −1.35 eV. Within 1.5 eV of the Fermi level it is lowest (0.59) at −0.10 eV."]}, "run_times": {"this_property": ["Our DFT code, r²SCAN single point with density of states (12 atoms, 10×10×10 k-mesh, 19×19×19 k-mesh for the density of states): 3.4 min on 16 vCPUs (Intel Xeon)."]}}